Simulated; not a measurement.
{"formula": "Hf3FeN", "space_group": "Cmcm", "property": "magnetocrystalline anisotropy and orbital moments", "method": {"name": "r²SCAN with spin–orbit coupling, in the projected form, by second variation, summed by tetrahedra", "program": "dft", "known_error": "On 20 ferromagnetic metals in our tests, given their measured structures and orders, it had the measured easy direction for 16 and the anisotropy constant within a factor of two for 10, but another order can reverse its sign. r²SCAN has no unique form for spins that can tilt. On 60 random magnets with small cells, in the DFT code but with smearing, older PAW data and coarser k-meshes, the spin–orbit part in its multicollinear form, which we trust less, differed from the projected form's by a median of 21%, and had the other sign for 6. In the projected form, second variation came within 10% of self-consistent runs for 56 of the 58 of those that had both."}, "notes": ["With so heavy an element, second variation can be a third off a self-consistent result.", "The anisotropy is for 0 K, and includes the dipolar energy. We haven't tested the orbital moments against measurements.", "An element's sites are numbered as they come in the structure.", "The remaining notes are on the crystal's structure and ground state.", "r²SCAN can give a metal moments that are too large, or that the real one lacks, and can choose the wrong order."], "values": {"anisotropy_constant_MJ_per_m3": 1.32, "anisotropy_energy_meV_per_magnetic_atom": 0.64, "easy_axis": "c", "hard_axis": "b", "direction_is_clear_of_the_k_point_error": true, "orbital_moments_μB": {"spins along c": {"Hf1": -0.014, "Hf2": -0.003, "Fe": 0.038}, "spins along a": {"Hf1": -0.007, "Hf2": -0.007, "Fe": 0.049}}}, "structure": {"cell": {"a": 3.265, "b": 11.15, "c": 8.572}, "sites": [["Hf", "4c", 0, 0.0616, 0.25], ["Hf", "8f", 0, 0.3657, 0.0616], ["Fe", "4c", 0, 0.7428, 0.25], ["N", "4a", 0, 0, 0]], "relaxed_in": "r²SCAN", "starting_structure": "a calculated one, made by putting other elements into a structure from the Materials Project or the Crystallography Open Database and relaxing it with the learned potential PET-OMat"}, "ground_state": {"method": "r²SCAN", "program": "dft", "energy_above_hull_meV_per_atom": 32, "magnetic_order": "antiferromagnetic"}, "notes_on_the_results": {"notes": ["In the calculated order, spins are parallel out to 3.27 Å, and opposed in all of the Fe–Fe pairs at 4.59 Å and in none at 5.81 Å. The real crystal's pattern can be another.", "Spin–orbit coupling is added to the collinear state by second variation. In r²SCAN the spin moments within atomic spheres are Hf1 ±0.08, Hf2 ±0.05, Fe ±1.67 μB.", "The easiest direction is c. Spins along a cost 0.64 meV per magnetic atom more, and along b, the hardest, 0.91. The barrier between the first two is K = 1.32 MJ/m³, to within about 0.14 from the k-points and how they are summed.", "In meV per magnetic atom, the energy along a less that along c is made of +0.52 from spin–orbit coupling in second variation with smearing, +0.14 from removing the smearing and −0.01 from the dipolar fields between the atoms (without a sample's shape). Half the change in each element's spin–orbit energy is Hf +0.25, Fe +0.27, N +0.00. That splits what two elements cause together equally between them, and would add up to the first part if second order were exact.", "Orbital moments are means over a site's atoms, projected on orthogonalised (Löwdin) atomic orbitals, in second variation, and positive where parallel to the atom's spin.", "The dipolar part is summed over the spin density of the run without spin–orbit coupling. It leaves out each atom's field on itself, taking an atom to be all the points that lie nearest to it.", "In its projected form, r²SCAN sees the spin density only along the direction that is being tested, so a tilt of the spins away from that direction has no exchange field.", "The finest k-mesh has 8,748 points. The directions' energies are summed on it by tetrahedra, which have no smearing but converge more slowly with the k-mesh. The density, the spin and orbital moments and the elements' shares have a Gaussian smearing of 0.1 eV. The PAW data and the cutoff, of 561 eV, are the defaults of the DFT code."]}, "run_times": {"this_property": ["r²SCAN single point (10 atoms, 324 k-points, spin-polarised): 45 s on 8 vCPUs (Intel Xeon).", "NumPy and SciPy, dipolar sum over the spin density: 4 s on 8 vCPUs (Intel Xeon).", "r²SCAN single point with force-theorem magnetic anisotropy, continued from the converged state, 2 runs (10 atoms, 324 k-points, spin-polarised): 9.7 min (2,592-point k-mesh for the non-self-consistent bands) and 22 min (8,748-point k-mesh for the non-self-consistent bands) on 8 vCPUs (Intel Xeon).", "Together these used 4.3 vCPU-hours."]}}